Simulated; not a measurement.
{"property": "segregation of a dopant, solute or vacancy to a planar fault", "host": "Hf", "host_structure": "hcp", "fault": "I2 stacking fault on (0 0 0 1)", "guest": "As on a site of Hf", "series": ["Guests on sites of Hf at the I2 stacking fault on (0 0 0 1) in hcp Hf"], "definition": "A segregation energy is that of the cell with the guest at a site, less that with it at the reference, 11.4 Å from the fault's middle. A negative one means that the fault binds the guest.", "method": "r²SCAN, with plane waves and PAW, in a fixed periodic cell of 120 sites, in which the faults lie 25 Å apart and the guest 11.1 Å from its images. The learned potential PET-MAD, which knows no charge, relaxed 12 starts, with the guest or its neighbours pushed off each site. r²SCAN relaxed every atom, from each ideal site, keeping each start's symmetry. The plane waves faded out smoothly about a cutoff of 390 eV, with Gaussian smearing of 0.2 eV, and energies are taken to zero width. It was relaxed on 3×3×1 k-points, and its energy is on 6×6×2. The DFT code's search for lower electronic states ran on each final structure, on the coarser mesh, and included magnetic ones. PBEsol and RPBE repeated the main sites as single points on r²SCAN's structures, at 300 and 300 eV. The structures were scaled by 0.989 for PBEsol and 1.012 for RPBE, which brings the pure host to that functional's own volume. There is no spin–orbit coupling, and no vibration or temperature. Neighbours are listed out to 3.81 Å, or to 1.22 times the nearest one's distance if that is more.", "known_errors": "No segregation energy has been checked directly. The changes that they imply in an intrinsic fault's energy missed their check against four measured alloys of Cu and Ag, with 5 to 10% of solute: all fell, as measured, but the median error was 75% (8 mJ/m²), and the three of Cu fell too far. Wider or longer cells, or denser k-meshes, moved the energies of ten substitutional solutes in nonmagnetic elemental metals by 0.005 eV (5%) on average, and at most by 0.02. Larger cells weren't tried in compounds. A search with three times the starts and no symmetry changed one of 13 cases drawn at random, none of them an interstitial, by over 0.01 eV. That was Ni in TiN, by 0.06, which can leave its site in several directions. A metal's expansion is an estimate, corrected by the finer mesh's stress and a guessed stiffness, and can differ by 0.05 Å from its relaxed structure's.", "segregation_energy_on_the_site_nearest_the_fault's_middle_eV": {"r2SCAN": -0.465, "PBEsol": -0.467, "RPBE": -0.431}, "agreement": "The methods agree on the sign. They span 0.036, or 8% of their mean size.", "sites": [{"height_ang": -1.28, "segregation_energy_eV": {"r2SCAN": -0.465, "PBEsol": -0.467, "RPBE": -0.431}, "r2SCAN": {"without_the_guest": {"stacking": "cubic", "neighbours_ang": "3 Hf at 3.144, 3 Hf at 3.160, 6 Hf at 3.199"}, "neighbours_ang": "3 Hf at 3.071, 3 Hf at 3.137, 4 Hf at 3.156, 2 Hf at 3.160", "move_off_the_site_ang": 0.06, "segregation_on_the_coarser_mesh_eV": -0.443}}, {"height_ang": -3.83, "segregation_energy_eV": {"r2SCAN": -0.288, "PBEsol": -0.226, "RPBE": -0.241}, "r2SCAN": {"without_the_guest": {"stacking": "hexagonal", "neighbours_ang": "3 Hf at 3.137, 3 Hf at 3.144, 6 Hf at 3.199"}, "neighbours_ang": "3 Hf at 3.053, 3 Hf at 3.120, 6 Hf at 3.176", "move_off_the_site_ang": 0.05, "segregation_on_the_coarser_mesh_eV": -0.272}}, {"height_ang": -8.88, "segregation_energy_eV": {"r2SCAN": 0.023}, "r2SCAN": {"without_the_guest": {"stacking": "hexagonal", "neighbours_ang": "3 Hf at 3.123, 3 Hf at 3.130, 6 Hf at 3.199"}, "neighbours_ang": "3 Hf at 3.073, 3 Hf at 3.079, 6 Hf at 3.145", "move_off_the_site_ang": 0.0, "segregation_on_the_coarser_mesh_eV": 0.021}}, {"height_ang": -11.41, "role": "the reference", "stands_at_eV": 0.0, "r2SCAN": {"without_the_guest": {"stacking": "hexagonal", "neighbours_ang": "3 Hf at 3.125, 3 Hf at 3.130, 6 Hf at 3.199"}, "neighbours_ang": "6 Hf at 3.077, 6 Hf at 3.144", "move_off_the_site_ang": 0.0}}], "change_in_the_fault's_energy_for_each_percent_of_those_sites_mJ_per_m2": {"about": "It's an estimate for dilute guests spread at random, with no segregation. One part sums the energies on the 4 atomic planes of Hf nearest the fault, and is uncertain by about 1.7, from the reference alone. The other is from the fault's own stress, as each per cent changes the lattice by −0.148%, taken as alike along all axes.", "r2SCAN": -28.7, "its_parts": {"from_the_sites": -27.2, "from_the_lattice": -1.5}}, "relaxation_volume_at_the_reference_from_the_cell's_pressure_r2SCAN_ang3": -10.0, "clean_fault_r2SCAN": {"energy_mJ_per_m2": 346, "expansion_along_the_normal_ang": 0.1, "volume_for_each_site_ang3": 22.45}, "perfect_crystal_r2SCAN": {"space_group": "P6_3/mmc (194)", "unstrained_cell_to_which_the_indices_refer": {"a_ang": 3.198, "b_ang": 3.198, "c_ang": 5.047, "alpha": 90.0, "beta": 90.0, "gamma": 120.0}, "bulk_modulus_at_fixed_shape_and_sites_GPa": 110}, "structures_r2SCAN": {"about": "The atoms are those nearest the guest, in Å from it, with z along the fault's normal.", "cell_ang": [[9.596, -5.54, 0.0], [0.0, 11.08, 0.0], [-1.599, -0.923, 25.337]], "at_a_height_of_-1.28_ang": ["As 0.000 0.000 0.000", "Hf 0.001 -1.824 2.469", "Hf -1.580 0.913 2.469", "Hf 1.582 0.913 2.471", "Hf 1.559 -0.902 -2.567", "Hf -0.002 1.801 -2.567", "Hf -1.562 -0.902 -2.568", "Hf 1.579 2.729 -0.065", "Hf 3.153 0.003 -0.065", "Hf -1.574 -2.736 -0.066", "Hf -3.157 0.005 -0.066", "Hf 1.572 -2.741 -0.066", "Hf -1.588 2.732 -0.066", "Hf -3.253 -1.878 2.534", "Hf 3.254 -1.877 2.534", "Hf 0.001 3.756 2.534", "Hf 3.233 1.866 -2.625", "Hf -0.001 -3.734 -2.625", "Hf -3.234 1.866 -2.625", "Hf -0.002 -0.001 -5.086", "Hf -1.595 -0.921 5.018", "Hf 1.593 -0.922 5.019", "Hf -0.002 1.840 5.019", "Hf -1.606 -4.584 2.496", "Hf -4.773 0.901 2.496", "Hf 1.607 -4.585 2.496", "Hf -3.167 3.684 2.496", "Hf 4.778 -0.916 -2.592", "Hf 1.596 4.596 -2.592", "Hf 3.181 -3.682 -2.593"], "at_the_reference": ["As 0.000 0.000 0.000", "Hf -1.559 -0.900 -2.495", "Hf 1.559 -0.899 -2.494", "Hf 0.001 1.800 -2.494", "Hf 1.560 -0.901 2.495", "Hf -0.001 1.802 2.495", "Hf -1.561 -0.902 2.497", "Hf 1.604 2.703 -0.003", "Hf 3.143 0.037 -0.003", "Hf -1.539 -2.741 -0.003", "Hf -3.143 0.038 -0.003", "Hf 1.539 -2.743 -0.004", "Hf -1.606 2.704 -0.004", "Hf 0.000 -3.739 -2.534", "Hf -3.238 1.869 -2.534", "Hf 3.240 1.871 -2.534", "Hf 0.000 -3.740 2.535", "Hf -3.239 1.870 2.535", "Hf 3.239 1.870 2.536", "Hf -0.001 0.000 5.004", "Hf -0.001 -0.001 -5.014", "Hf 4.761 -0.902 -2.507", "Hf 1.599 4.574 -2.507", "Hf -4.762 -0.903 2.508", "Hf -3.163 -3.673 2.508", "Hf 3.162 -3.672 -2.508", "Hf -1.599 4.574 -2.508", "Hf 3.163 -3.673 2.509", "Hf -1.599 4.576 2.509", "Hf -0.002 5.517 -0.005"]}, "run_times": ["r²SCAN relaxation of the perfect crystal, in the DFT code (2 atoms): 20 s on 8 vCPUs (AMD EPYC).", "r²SCAN relaxation of a fault, with single points of it and of the perfect crystal, in the DFT code (10 atoms): 717 s on 16 vCPUs (Intel Xeon).", "a search of a guest's sites and forms on the learned potential PET-MAD (120 atoms): 44 s on 16 vCPUs (AMD EPYC).", "r²SCAN runs of the wide cell without a guest, in the DFT code, 2 runs (120 atoms): 252 to 1,050 s each on 16 vCPUs (AMD EPYC, Intel Xeon).", "r²SCAN relaxation and single point of a guest at one site, in the DFT code, 4 runs (120 atoms): 64 to 76 s each on one H100.", "PBEsol search for the perfect crystal's volume, in the DFT code (2 atoms): 12 s on 8 vCPUs (Intel Xeon).", "PBEsol single points on r²SCAN's structures, in the DFT code, 3 runs (120 atoms): 868 to 1,355 s each on 16 vCPUs (Intel Xeon).", "RPBE search for the perfect crystal's volume, in the DFT code (2 atoms): 15 s on 8 vCPUs (Intel Xeon).", "RPBE single points on r²SCAN's structures, in the DFT code, 3 runs (120 atoms): 1,355 to 2,365 s each on 16 vCPUs (Intel Xeon)."]}